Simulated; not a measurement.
{"formula": "Ba4LaTa3O12", "space_group": "Im-3m", "property": "optical response and colour of a metal", "method": {"name": "r²SCAN", "program": "dft", "known_error": "In our tests on 21 metals, its reflectance near 633 nm missed the measured one by 4 percentage points in the median, but by 19 to 28 in copper, TiN and AuAl₂, and in an earlier test by 38 in VN."}, "notes": ["The spectrum is that of independent particles, without local fields or spin–orbit coupling. The free electrons' damping isn't calculated, but taken as 0.1 eV. The transitions between bands are smeared by 0.1 eV, and their lifetimes, which would smooth peaks and dips, are left out.", "A reflectance is a flat surface's at normal incidence, and the colour is that of its mirror reflection in daylight. They and ε are means over polarisations. The film is free-standing and has that mean ε, and the sunlight is AM1.5G. The sphere is far smaller than the wavelength, and a value for a range is a mean over photon energy. The dip is the lowest clear local minimum from 390 to 750 nm, and its place is only rough.", "r²SCAN misplaces the f levels of La, so the transitions from or to them are unreliable.", "The lowest plasmon is taken as the first energy at which ε₁ rises through zero with an ε₂ under 2, or under 5 if that zero is sharp. The strongest peak of energy loss can lie far higher."], "structure": {"cell": {"a": 8.447}, "sites": [["Ba", "8c", 0.25, 0.25, 0.25], ["La", "2a", 0, 0, 0], ["Ta", "6b", 0, 0.5, 0.5], ["O", "12d", 0.25, 0, 0.5], ["O", "12e", 0.2712, 0, 0]], "relaxed_in": "r²SCAN", "starting_structure": "a calculated one from the Alexandria database"}, "values": {"unscreened_plasma_energy_of_free_electrons_eV": 3.0, "lowest_plasmon_eV": 1.38, "interband_onset_eV": null, "width_of_clear_window_above_plasmon_eV": 0.0, "reflectance_percent": {"450 nm": 9, "550 nm": 4, "633 nm": 2, "650 nm": 4}, "permittivity_at_633_nm": {"ε1": 1.0, "ε2": 0.62}, "dip_in_reflectance": {"wavelength_nm": 610, "reflectance_percent": 1}, "interband_ε2": {"0.5 eV": 0.76, "0.75 eV": 0.04, "1 eV": 0.34, "1.25 eV": 1.3, "1.5 eV": 1.6, "2 eV": 0.39, "3 eV": 0.19, "5 eV": 1.7}, "colour_CIELAB": {"L*": 24, "a*": -3, "b*": -19, "C*": 19}, "sunlight_absorbed_by_an_opaque_piece_percent": 73, "daylight_through_a_10_nm_film_percent": 96, "absorption_of_a_small_sphere_in_water_um2_per_um3": {"400 to 700 nm": 3.4, "700 to 1350 nm": 28}, "mean_interband_ε2_from_800_to_2500_nm": 0.69}, "ground_state": {"method": "r²SCAN", "program": "dft", "energy_above_hull_meV_per_atom": 100, "magnetic_order": "none"}, "notes_on_the_results": {"notes": ["With the transitions between bands, the lowest plasmon lies at 1.38 eV, where the mean ε₁ rises through zero and ε₂, with the free electrons' part, is 1.6.", "Up to 8 eV, the mean ε₂ of the transitions between bands has local peaks of 2.3 at 1.6 eV, 0.37 at 2.8 eV and 0.47 at 4.2 eV. It is already over 1 at 0.3 eV, the lowest energy that is looked at, so no onset is given. But it falls under 1 higher up. Counting only energies below 5 eV, it stays there longest from 1.84 eV, and that stretch ends at 4.91 eV. It is over 1 at the plasmon, so no clear window, in which it would stay under 1, opens there.", "Between 0.5 and 5 eV, a small sphere of it in water absorbs with its most prominent peak at 1.03 eV, where its cross-section for each volume is 87 μm² per μm³ and ε is −3.5 + 1.3i. The sphere's plasmon needs ε₁ near −3.5 and a small ε₂.", "The remaining notes are on the crystal's structure and ground state.", "The ground state's Fermi level lies about 0.6 eV above a gap of about 3.4 eV, with 2 electrons between them for every 20 atoms."]}, "run_times": {"this_property": ["r²SCAN single point with independent-particle optics (20 atoms, 6×6×6 k-mesh, 222 bands, k·p interpolation between the k-points): 3.0 min on 4 vCPUs (Intel Xeon)."]}}